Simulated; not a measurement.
{"formula": "Ir2Zn2Ga", "space_group": "P4/mbm", "property": "Bader charges", "method": {"name": "r²SCAN, with Bader's analysis of the density", "program": "our DFT code", "known_error": "In our tests on over 100 crystals, our DFT code's and VASP's mean charges of an element differed by 0.01 e in the median, and by about 0.3 e at most, in perchlorates, where our DFT code's match a calculation with all the electrons."}, "notes": ["A Bader charge is not an oxidation state: in a salt it's usually smaller, and in an alloy it also counts how the atoms share the space.", "Our own script averages the atoms' charges, and gives any maximum of the density on a bond between two like atoms of a non-metal or metalloid to those atoms.", "Electrons between the atoms, as in an electride, count as an atom's unless the density has a maximum there.", "The values leave out spin–orbit coupling."], "structure": {"cell": {"a": 6.288, "c": 3.867}, "sites": [["Ir", "4g", 0.1451, 0.6451, 0], ["Zn", "4h", 0.345, 0.845, 0.5], ["Ga", "2a", 0, 0, 0]], "relaxed_in": "r²SCAN", "starting_structure": "a calculated one from the Alexandria database"}, "values": {"mean_charges_e": {"Ir": -0.86, "Zn": 0.54, "Ga": 0.63}, "mean_basin_volumes_Å3": {"Ir": 19.7, "Zn": 12.0, "Ga": 12.9}}, "ground_state": {"method": "r²SCAN", "program": "our DFT code", "energy_above_hull_meV_per_atom": 95, "magnetic_order": "none"}, "run_times": {"this_property": ["Our DFT code, r²SCAN single point with Bader charges (10 atoms, 576 k-points): 30 s on 4 vCPUs (AMD EPYC)."]}}